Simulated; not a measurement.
{"formula": "Cs3Ba2PaS6", "space_group": "C2/m", "property": "orbital make-up of the electronic states", "method": {"name": "r²SCAN+rVV10, with Löwdin's projections of the states", "program": "our DFT code", "known_error": "In our tests on 61 crystals, our DFT code and VASP agreed within 0.05 eV on a centre and 1 point on a share nine times in ten, but another choice of orbitals often changes a share by 10 to 60% of itself, and typically moves a centre by 0.1 eV, or by 0.3 for an early metal's d and 0.7 for a metal's p."}, "notes": ["Our DFT code projects the states on free atoms' orbitals, made orthogonal by Löwdin's method, and our own script averages over energy, so counts and shares are approximate.", "A shell's centre is the mean energy of the middle 80% of its filled states, over all its element's atoms, and its marks are the means around their 10% and 90% points. Its count includes its share of the bonds, so a formally empty shell has one too.", "Energies are from the valence-band top, and states are counted down to −12 eV, or −17 for Cs 5p, Ba 5p, Pa 6d and S 3p. A shell may have gaps between its marks, so its centre is a mean and needn't be a level. Weight in a distant band can pull a mark far out, and the centre too.", "In reality the 5f states of Pa are much changed by spin–orbit coupling and by correlation, which are left out, so their figures are only a rough guide.", "The shares of the highest filled and the lowest empty state are means over any states that are degenerate with them. Those within 0.3 eV can differ, since a flatter band nearby can outweigh that state.", "The rest of the states lies in shells that aren't named, such as most elements' outer s, or in no orbital, as between the atoms. Most metals' empty p shells aren't projected on, so their neighbours' counts and shares take in part of that weight.", "The empty d shell of Ba is projected on for the shares, and not for the counts.", "The empty d shell of Cs isn't projected on, so the other atoms' shares take in part of that weight.", "The d shells of Ba and Pa are wide enough to take in part of the neighbours' states, so their weight in the filled states can be too high.", "These states are calculated without spin–orbit coupling, which would split Ba 5p and Cs 5p.", "The remaining notes are on the crystal's structure and ground state.", "Few compounds of Pa have been made, so a missing competing phase is likelier than usual.", "The gap in r²SCAN+rVV10 is typically 20 to 30% too narrow, by our tests.", "With spin–orbit coupling a gap in r²SCAN+rVV10 is usually too narrow, so it needn't be nearer the real one than the gap without."], "values": {"filled_shells": {"Cs 5p": {"electrons_per_atom": 6.0, "centre_eV": -7.72, "lower_mark_eV": -8.1, "upper_mark_eV": -7.5}, "Ba 5p": {"electrons_per_atom": 6.0, "centre_eV": -11.57, "lower_mark_eV": -12.1, "upper_mark_eV": -10.2}, "Pa 6d": {"electrons_per_atom": 2.8, "centre_eV": null, "lower_mark_eV": null, "upper_mark_eV": -1.4}, "Pa 5f": {"electrons_per_atom": 1.6, "centre_eV": -0.62, "lower_mark_eV": -2.2, "upper_mark_eV": -0.4}, "S 3p": {"electrons_per_atom": 5.0, "centre_eV": -0.98, "lower_mark_eV": -1.9, "upper_mark_eV": -0.2}}, "shares_within_0.3_eV_of_the_valence_band_top_percent": {"S 3p": 91, "Ba 5d": 3, "Pa 5f": 2, "the rest": 4}, "shares_within_0.3_eV_of_the_conduction_band_bottom_percent": {"Pa 5f": 92, "Ba 5d": 3, "S 3p": 2, "the rest": 2}, "shares_of_the_highest_filled_state_percent": {"S 3p": 95, "Ba 5d": 1, "the rest": 4}, "shares_of_the_lowest_empty_state_percent": {"Pa 5f": 93, "Ba 5d": 5, "the rest": 2}}, "structure": {"cell": {"a": 7.703, "b": 13.277, "c": 8.327, "beta": 107.8}, "sites": [["Cs", "2a", 0, 0, 0], ["Cs", "4g", 0, 0.3246, 0], ["Ba", "4h", 0, 0.1657, 0.5], ["Pa", "2d", 0, 0.5, 0.5], ["S", "4i", 0.2793, 0, 0.6951], ["S", "8j", 0.2074, 0.356, 0.6906]], "relaxed_in": "r²SCAN+rVV10", "starting_structure": "a calculated one from the Alexandria database"}, "ground_state": {"method": "r²SCAN+rVV10", "program": "our DFT code", "energy_above_hull_meV_per_atom": 0, "magnetic_order": "none"}, "notes_on_the_results": {"notes": ["Part of Pa 6d lies far down, among the s bands, which pull its lower mark down to −11.1 eV, and can pull its centre too, which comes out at −3.37 eV, so neither is given as a value.", "The highest energy at which Cs 5p holds most of the states is −7.46 eV, and the next band begins 5.20 eV above that. The highest energy at which Ba 5p holds most of the states is −11.41 eV, and the next band begins 0.10 eV above that."]}, "run_times": {"this_property": ["Our DFT code, r²SCAN+rVV10 single point with density of states, 2 runs (12 atoms, 4×4×4 k-mesh, 567-point k-mesh for the density of states): 35 to 38 s each on 16 vCPUs (AMD EPYC).", "Of these, the runs added for the analysis of the shells (methods run: r²SCAN+rVV10) used 9.3 vCPU-minutes.", "Of these, the runs added for the analysis of the band edges (methods run: r²SCAN+rVV10) used 10 vCPU-minutes.", "A calculation may also rest on runs that weren't added for it."]}}